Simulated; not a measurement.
{"formula": "MgTi2Co2", "space_group": "P4/mbm", "property": "magnetic ground state among collinear orders", "method": {"name": "r²SCAN", "program": "dft", "known_error": "On metals of V to Ni other than oxides and halides in our tests, it told rightly whether a magnet has a net moment or is an antiferromagnet in 82 of 96, made strong magnets' net moments 14% too large on average, and gave moments to 13 of 22 that have no magnetic order. Its competing phases and elements may have used any of our builds. Put on one zero, their energies agreed within 0.13 meV per atom in nine of ten, but about one magnetic run in fifty ended in another state."}, "notes": ["The moments are spins alone, and a site's is that within a sphere whose radius is about 0.4 of its atom's shortest bond.", "r²SCAN puts the magnetic metals Cr, Fe and Co too low in energy beside many of their compounds, so one that has been made can seem unstable, most of all where that element is among its competing phases.", "Plain r²SCAN's moments in the antiferromagnetic metals that we tested were about right where the measured ones are large, but 1 to 2 μB too high where those are about 2 μB or less. Plain r²SCAN also gives moments, small or large, to many metals that have no magnetic order."], "caution": "Some of these results are doubtful; see the notes after them.", "structure": {"cell": {"a": 7.088, "c": 2.86}, "sites": [["Mg", "2a", 0, 0, 0], ["Ti", "4h", 0.1531, 0.6531, 0.5], ["Co", "4g", 0.3622, 0.8622, 0]], "relaxed_in": "r²SCAN", "starting_structure": "a calculated one from the Alexandria database"}, "values": {"magnetic_order": "antiferromagnetic", "kind_of_order_is_decided_in_this_method": true, "net_moment_μB_per_formula_unit": 0.0, "site_moments_μB": {"Co": [0.64, -0.64]}, "list_of_orders": [{"order": "spins opposed in none of the Co–Co pairs at 2.75 Å, all at 2.85 Å and none at 3.88 Å", "energy_meV_per_magnetic_atom": -4.6}, {"order": "the ground state's order (spins opposed in none of the Co–Co pairs at 2.75 Å, all at 2.85 Å and half at 3.88 Å)", "energy_meV_per_magnetic_atom": -4.5}, {"order": "spins opposed in none of the Co–Co pairs at 2.75 Å, none at 2.85 Å and all at 3.88 Å (0.5 μB on Co)", "energy_meV_per_magnetic_atom": -2.0}, {"order": "spins opposed in none of the Co–Co pairs at 2.75 Å, all at 2.85 Å and all at 3.88 Å (0.4 μB on Co)", "energy_meV_per_magnetic_atom": -0.7}, {"order": "no moments", "energy_meV_per_magnetic_atom": 0}]}, "ground_state": {"method": "r²SCAN", "program": "dft", "energy_above_hull_meV_per_atom": 184}, "notes_on_the_results": {"notes": ["By their coarse meshes of k-points, the list's energies can be several meV off.", "Spins are parallel out to 2.76 Å, and opposed in all of the Co–Co pairs at 2.86 Å and in half at 3.88 Å. DFT often gives a metal weak moments that the real one lacks, so this one's may not be real.", "This is the lowest state found from 13 collinear starts. The list's distances and energies, per Co, are from rougher runs with fewer k-points, on the structure relaxed from parallel spins. With the two compared states relaxed and with the full k-points, this state lies 5.1 meV per Co below the state without moments. The order that is lowest in the list ends 0.3 meV per Co above this one."]}}